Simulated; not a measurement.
{"film": "amorphous In–Ga–Zn oxide (In:Ga:Zn = 1:1:2)", "defect": "an added O₂ molecule", "series": "O₂ molecules in amorphous In–Ga–Zn oxide (In:Ga:Zn = 1:1:2), from site to site", "method": "Plane-wave PAW DFT in our DFT code, at the one k-point (¼, ¼, ¼) and at the film's own fixed lattice. r²SCAN found the structures, with the middle of a smooth cutoff at 330 eV in the searches and then at 540 eV. HSE06, DD-PBE0 and HISS are single points at those structures, at 510 eV. DD-PBE0 has 1/ε∞ = 0.28 of exact exchange, by the film's calculated ε∞, and HISS is a double range-separated hybrid. An even number of electrons was relaxed without spin, and then tested for a lower magnetic state in r²SCAN, but not in the hybrids. \"HSE06, relaxed\" is no single point, but has each structure converged again in HSE06. At each charge DFT relaxed starting structures about the site. Where a first round of those gave a form of the wanted sort, with an even number of electrons, a learned potential proposed more. The lowest form of that sort was taken, which needn't be the lowest in the cell. Where hops were searched, it then settled, step by step, into any lower minimum that it reaches with its charge kept, either over less than 0.2 eV or, if that minimum is no hop away, by a way no higher than its lowest hop. The film wasn't annealed about it. The two added O stay bonded: as a molecule at 0, a superoxide at −1 and a peroxide at −2. Unlike other even forms, the molecule was relaxed with spin, as a triplet, and has to keep at least 1.4 of its spin of 2 on its own atoms. Two separate added O may lie lower, and so may the charge −4, as two oxide ions. The first starts lay within about 3.5 Å of the chosen O, and were followed wherever they relaxed to. No dispersion correction was added, which would lower a molecule's energy in the film. Its turning and rattling are treated as harmonic vibrations, which is crude in a wide void. A formation energy has the Fermi level at the same method's conduction edge, counts O from ½O₂ at rest, and has Kumagai and Oba's correction for a charge's images. A level (q/q′) is the Fermi level at which those charges' lowest forms tie. Unless they say otherwise, levels are counted from the same method's conduction edge in the perfect cell, with its atoms at rest, so a positive one is in the band. The valence edge is that cell's highest filled level, and a level under it means that the holes would rather be in the band. Two charges' forms may lie at different places, and what is calculated from both then includes the energy of that move. The edges are from a 2×2×2 mesh through Γ. Electrons that spread over more than a quarter of the atoms are the band's, and give no value. Atoms' charges and spins, lengths and harmonic wavenumbers are r²SCAN's, the last with all but the defect's own atoms held. A free energy adds the ideal gases, those atoms' modes and an O₂'s spin states, less the chosen O's three modes for each O of the film that those atoms include or replace, and no other change in the film's vibrations or edges. To see whether the glass itself had relaxed, each of r²SCAN's forms was undone and relaxed, which can miss a gain. A form one hop away wasn't, and may include one. It's the end of a hop that was recorded, and others may end lower. In, Ga and Zn count as bonded to O, F or N within 2.65, 2.35 and 2.5 Å, and to Cl within 0.35 more. Two anions are bonded within 2.1 Å, or 2.3 with Cl. A metal's count of O leaves out an added O₂. Its bond to O is broken or made if it passes that length by 0.15 Å on both sides. Coordinates are in Å from the middle of the defect's anions, or from the O that has most of a lone hole, as are a form's distances to the chosen site and to other forms. The film's change leaves out any atom that is added or taken out, with its bonds.", "film's_making": "The film is modelled by 8 cubic, periodic and stoichiometric cells of 162 atoms, with no surface and no hydrogen of their own. A learned potential cooled each from a melt, at 30 K/ps from 1,900 to 700 K, at no pressure. Most compositions were cooled more slowly, but those like this one then tend to crystallise. r²SCAN relaxed the cells to zero pressure, though a cube keeps a shear stress of about 1 GPa, and aged them: it put a vacancy (neutral, and +2) or a proton at each O, or a hydride beside each metal atom, relaxed, undid that and relaxed again, and kept any form that was over 0.04 eV lower with no O–O or metal–metal bond. A wider search can still find lower ones. A sputtered or ALD film isn't made so, and its structure may differ.", "known_errors": "At 30 sites of ten such defects in three compositions, r²SCAN's search was repeated with up to twice the starts and other random shakes. Of their 55 forms, 51 kept their energy within 0.05 eV. The other four differed by 0.3 to 0.5 eV (20 to 35% of r²SCAN's mean gap), two each way, so a search can miss a lower form. In cells four times as large, relaxed again in r²SCAN at the lower cutoff and with no new search, 55 formation energies moved by 0.13 eV, and 39 levels by 0.12 (root mean squares; both about 9% of that gap). Those of charged added O, of two holes and of two trapped electrons moved by up to 0.5. At the same structures, 16 r²SCAN levels differed in VASP by 0.04 eV, and 47 formation energies by 0.08 (root mean squares; 3 and 6% of that gap). From each method's conduction edge, 27 two-electron levels of added O, and of N, F or Cl in an O's place, lay on average 0.60 eV higher in r²SCAN than in the RPA with G₀W₀'s edge, and 0.42 higher in HSE06 (20 and 14% of G₀W₀'s gap). DD-PBE0's and HISS's differed from the RPA's by 2 and 4% of it (root mean squares).", "lab_check": "No energy or level of this defect in an amorphous film was compared with a measurement, so those and their trends with composition are unchecked. We found no sound measured energy of a peroxide of In, Ga or Zn. In crystals, the enthalpies of making Li₂O₂, SrO₂ and BaO₂ from their metals' oxides and O₂ were compared with measured ones, at 298 K and with r²SCAN's harmonic modes. HSE06's were too high by 0.29 eV for each added O (a root mean square; 49% of their size), which misses our bar of 0.2 eV, DD-PBE0's by 49%, HISS's by 41% and r²SCAN's by 27%. HSE06's changes between metals were off by 17% of the measured changes, within our bar of 50%. HSE06's gap of amorphous InGaZnO₄ is 21% under measured ones, and DD-PBE0's and HISS's are 8 to 9% over.", "cell": {"atoms": "In18 Ga18 Zn36 O90", "side_Å": 12.61, "film's_density_g/cm³": 5.67}, "site": "cell 3, site 75, an O that was chosen beside its cell's widest void", "cell's_gap_eV": {"r²SCAN": 1.29, "HSE06": 2.4, "DD-PBE0": 3.38, "HISS": 3.33, "HSE06, relaxed": 2.46}, "calculated_static_permittivity_in_the_correction": 11.5, "charges": [{"charge": "0", "starting_structures": "28", "it_is": "a triplet O₂ molecule", "bonds": ["O–O at 1.207 Å"], "its_anions": [{"atom": "O", "its_metals_(and_how_many_O_each_has)": "none", "Bader_charge_e": -0.09, "spin": 0.87}, {"atom": "O", "its_metals_(and_how_many_O_each_has)": "none", "Bader_charge_e": -0.04, "spin": 0.94}], "from_the_chosen_site_Å": 2.05, "film's_change": {"furthest_move": "O by 0.45 Å"}, "atoms_within_3.5_Å_xyz": "O -0.51 0.09 -0.31; O 0.51 -0.09 0.31; O -0.42 1.88 1.59; O 2.01 -0.02 -1.67; O -0.21 -2.41 1.03; O -0.72 -2.06 -1.96; Zn -2.41 -1.71 -0.67; Ga -0.49 3.01 0.12; Zn 1.09 -1.75 2.26; In 1.38 -1.96 -2.15; Zn 1.55 1.79 2.22; O 0.35 2.86 -1.51; Zn -1.42 -0.52 -2.99; O -2.91 -0.08 -1.71; Ga -2.10 1.48 2.23; Ga 3.38 0.24 -0.44; In 1.27 1.51 -2.85; O -2.86 -1.59 1.21", "its_own_atoms'_wavenumbers_cm⁻¹": [1554, 232, 224, 191, 136, 96], "formation_energy_eV": {"r²SCAN": 0.91, "HSE06": 1.3, "DD-PBE0": 1.25, "HISS": 1.09, "HSE06, relaxed": 1.3}, "to_add_for_a_free_energy_eV": {"against": "0.2 bar of O₂", "100 °C": 0.65, "250 °C": 0.89}}, {"charge": "−1", "starting_structures": "14, of which 1 shared their charge with a band, or had another spin on the molecule", "it_is": "a superoxide ion", "bonds": ["O–O at 1.330 Å"], "its_anions": [{"atom": "O", "its_metals_(and_how_many_O_each_has)": "none", "Bader_charge_e": -0.3, "spin": 0.58}, {"atom": "O", "its_metals_(and_how_many_O_each_has)": "Zn at 2.06 Å (4 O), Ga at 2.23 Å (4 O)", "Bader_charge_e": -0.52, "spin": 0.34}], "from_the_chosen_site_Å": 2.37, "film's_change": {"furthest_move": "O by 0.76 Å", "move_over_0.5_Å": "1 O"}, "its_own_atoms'_wavenumbers_cm⁻¹": [1147, 459, 238, 226, 204, 181], "highest_filled_Kohn–Sham_level,_where_it's_over_the_valence_edge_and_lies_at_the_defect,_from_the_conduction_edge_eV": {"r²SCAN": -0.56, "HSE06": -1.81, "DD-PBE0": -2.84, "HISS": -2.92, "HSE06, relaxed": -1.65}, "formation_energy_eV": {"r²SCAN": 0.56, "HSE06": 0.73, "DD-PBE0": 0.27, "HISS": 0.1, "HSE06, relaxed": 0.69}, "of_which_the_images'_correction_in_r²SCAN_eV": 0.11, "to_add_for_a_free_energy_eV": {"against": "0.2 bar of O₂", "100 °C": 0.7}}, {"charge": "−2", "starting_structures": "40", "it_is": "a peroxide ion", "bonds": ["O–O at 1.487 Å"], "its_anions": [{"atom": "O", "its_metals_(and_how_many_O_each_has)": "Zn at 2.00 Å (3 O), Ga at 2.01 Å (4 O)", "Bader_charge_e": -0.75}, {"atom": "O", "its_metals_(and_how_many_O_each_has)": "In at 2.28 Å (5 O), In at 2.48 Å (5 O)", "Bader_charge_e": -0.67}], "from_the_chosen_site_Å": 2.63, "film's_change": {"furthest_move": "O by 1.15 Å", "move_over_0.5_Å": "1 O and 1 Zn", "bonds_broken": "1 Zn–O"}, "its_own_atoms'_wavenumbers_cm⁻¹": [848, 500, 364, 316, 280, 212], "highest_filled_Kohn–Sham_level,_where_it's_over_the_valence_edge_and_lies_at_the_defect,_from_the_conduction_edge_eV": {"r²SCAN": -0.55, "HSE06": -1.66, "DD-PBE0": -2.66, "HISS": -2.66, "HSE06, relaxed": -1.54}, "formation_energy_eV": {"r²SCAN": 0.57, "HSE06": 0.65, "DD-PBE0": -0.2, "HISS": -0.3, "HSE06, relaxed": 0.57}, "of_which_the_images'_correction_in_r²SCAN_eV": 0.46, "to_add_for_a_free_energy_eV": {"against": "0.2 bar of O₂", "100 °C": 0.75}}], "between_the_charges'_forms_in_r²SCAN_Å": {"0 and −1": 0.7, "0 and −2": 1.0, "−1 and −2": 0.4}, "levels_from_the_conduction_edge_eV": {"(0/−2)": {"r²SCAN": -0.17, "HSE06": -0.32, "DD-PBE0": -0.72, "HISS": -0.7, "HSE06, relaxed": -0.37}, "(0/−1)": {"r²SCAN": -0.34, "HSE06": -0.57, "DD-PBE0": -0.98, "HISS": -0.99, "HSE06, relaxed": -0.61}, "(−1/−2)": {"r²SCAN": 0.01, "HSE06": -0.07, "DD-PBE0": -0.46, "HISS": -0.4, "HSE06, relaxed": -0.12}}, "correlation_energy_U,_the_second_electron's_level_less_the_first's_eV": {"r²SCAN": 0.35, "HSE06": 0.5, "DD-PBE0": 0.52, "HISS": 0.58, "HSE06, relaxed": 0.49}, "stablest_of_these_charges_at_the_conduction_edge,_before_any_hop": {"r²SCAN": "−1", "HSE06": "−2", "DD-PBE0": "−2", "HISS": "−2", "HSE06, relaxed": "−2"}, "those_methods_agree_on_it": false, "note_on_the_runs": "A run of rough relaxations has up to four, with the time of all and the steps of the longest.", "run_times": ["rough r²SCAN relaxations of a search, in our DFT code, 8 runs (162 to 164 atoms): 47 to 3,094 s each on 8 vCPUs (AMD EPYC, Intel Xeon).", "rough r²SCAN relaxations of a search, in our DFT code, 27 runs (162 to 164 atoms): 74 to 1,771 s each on 4 vCPUs (AMD EPYC, Intel Xeon).", "relaxations with a learned potential, and not DFT, 2 runs (164 atoms): 7 s each on one shared H100.", "r²SCAN relaxation and single point, in our DFT code (164 atoms): 383 s on 16 vCPUs (Intel Xeon).", "single points in HSE06, DD-PBE0, HISS, with the search for lower states, in our DFT code, 3 runs (164 atoms): 41 to 126 s each on one H100.", "HSE06 relaxation and single point, in our DFT code, 3 runs (164 atoms): 23 to 55 s each on one H100.", "r²SCAN force constants by finite differences, in our DFT code, 4 runs (162 to 164 atoms): 584 to 2,837 s each on 8 vCPUs (Intel Xeon).", "r²SCAN relaxation and single point, in our DFT code, 3 runs (162 to 164 atoms): 134 to 388 s each on 8 vCPUs (AMD EPYC).", "the molecule O₂ in each method, in our DFT code (2 atoms): 54 s on one H200.", "single points in HSE06, DD-PBE0, HISS, with the search for lower states, in our DFT code (162 atoms): 48 s on one H200.", "HSE06 relaxation and single point, in our DFT code (162 atoms): 26 s on one H200.", "single points in r²SCAN, HSE06, DD-PBE0, HISS, with the search for lower states, in our DFT code (162 atoms): 102 s on one H200.", "single points in HSE06, with the search for lower states, in our DFT code (162 atoms): 33 s on one H200."]}